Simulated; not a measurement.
{"formula": "CaYAg10", "space_group": "Pmmm", "property": "optical response and colour of a metal", "method": {"name": "r²SCAN", "program": "dft", "known_error": "In our tests on 21 metals, its reflectance near 633 nm missed the measured one by 4 percentage points in the median, but by 19 to 28 in copper, TiN and AuAl₂, and in an earlier test by 38 in VN."}, "notes": ["The spectrum is that of independent particles, without local fields or spin–orbit coupling. The free electrons' damping isn't calculated, but taken as 0.1 eV. The transitions between bands are smeared by 0.1 eV, and their lifetimes, which would smooth peaks and dips, are left out.", "A reflectance is a flat surface's at normal incidence, and the colour is that of its mirror reflection in daylight. They and ε are means over polarisations. The film is free-standing and has that mean ε, and the sunlight is AM1.5G. The sphere is far smaller than the wavelength, and a value for a range is a mean over photon energy.", "r²SCAN puts the filled d bands of Ag too high, so any transitions from them begin too low, in a true metal by some tenths of an eV.", "The lowest plasmon is taken as the first energy at which ε₁ rises through zero with an ε₂ under 2, or under 5 if that zero is sharp. The strongest peak of energy loss can lie far higher."], "structure": {"cell": {"a": 4.64, "b": 5.543, "c": 9.571}, "sites": [["Ca", "1a", 0, 0, 0], ["Y", "1g", 0, 0.5, 0.5], ["Ag", "1d", 0.5, 0, 0.5], ["Ag", "1f", 0.5, 0.5, 0], ["Ag", "2q", 0, 0, 0.335], ["Ag", "2r", 0, 0.5, 0.1696], ["Ag", "4v", 0.5, 0.2526, 0.2535]], "relaxed_in": "r²SCAN", "starting_structure": "a guess, made by putting other elements into a known structure and scaling its cell"}, "values": {"unscreened_plasma_energy_of_free_electrons_eV": 5.4, "least_unscreened_plasma_energy_over_polarisations_eV": 4.27, "polarisation_of_plasmon_and_onset": "along a", "lowest_plasmon_eV": 7.77, "interband_onset_eV": null, "reflectance_percent": {"450 nm": 61, "550 nm": 77, "633 nm": 81, "650 nm": 81}, "permittivity_at_633_nm": {"ε1": -14, "ε2": 6.8}, "interband_ε2": {"0.5 eV": 67, "0.75 eV": 41, "1 eV": 27, "1.25 eV": 19, "1.5 eV": 13, "2 eV": 6.1, "3 eV": 3.3, "5 eV": 4.4}, "plasmonic_quality_−ε1/ε2_at_633_nm": 2.0, "colour_CIELAB": {"L*": 90, "a*": -2, "b*": 13, "C*": 13}, "sunlight_absorbed_by_an_opaque_piece_percent": 23, "daylight_through_a_10_nm_film_percent": 49, "width_of_hyperbolic_range_eV": 0.0, "absorption_of_a_small_sphere_in_water_um2_per_um3": {"400 to 700 nm": 44, "700 to 1350 nm": 2.7}, "mean_interband_ε2_from_800_to_2500_nm": 31}, "ground_state": {"method": "r²SCAN", "program": "dft", "energy_above_hull_meV_per_atom": 51, "magnetic_order": "none"}, "notes_on_the_results": {"notes": ["The free electrons' plasma energy is 5.40 eV (6.8 along a, 4.3 along b and 4.8 along c). The plasmon is given for light polarised along a, where the crystal conducts best. That polarisation's ε₁ first rises through zero at 3.27 eV, but with an ε₂ of 3.7 that is too damped to count as a plasmon. With such a loss a zero counts only if its width is under a fifth of its energy, and this one's width is 1.24 eV. The lowest zero that is sharp, or has little loss, is the plasmon at 7.77 eV. By axis, the lowest plasmons are: 7.77 eV (a zero at 3.27 eV is too damped) along a, none under 8 eV (a zero at 3.62 eV is too damped) along b and none under 8 eV (a zero at 3.67 eV is too damped) along c.", "Up to 8 eV, the mean ε₂ of the transitions between bands has a local peak of 5.2 at 3.9 eV. For light polarised along a, the ε₂ of the transitions between bands is already over 1 at 0.3 eV, the lowest energy that is looked at, so no onset is given. A clear window, in which it stays under 1 just above the plasmon, is looked for only where the plasmon lies under 5 eV.", "At 633 nm, by axis, ε is −15 + 3.5i along a, −13 + 7.8i along b and −13 + 9.1i along c. Depending on the polarisation, it reflects 89% along a, 77% along b and 76% along c, a contrast of 14 points by the unrounded values.", "Between 0.5 and 5 eV, a small sphere of it in water absorbs with its most prominent peak at 2.90 eV, where its cross-section for each volume is 93 μm² per μm³ and ε is −3.2 + 2.5i for the polarisation that absorbs most. The sphere's plasmon needs ε₁ near −3.5 and a small ε₂.", "From 7.78 eV to 8 eV, the highest that is looked at, ε₁ is negative for one polarisation and positive for another, and that is the widest of several such stretches. But to count as hyperbolic it has to be larger in size than ε₂ in both, and no such range is 0.05 eV wide. Within that stretch it comes nearest at 7.99 eV, where ε is 0.15 + 1.2i along a, −0.39 + 1.4i along b and −0.29 + 1.6i along c."]}, "run_times": {"this_property": ["r²SCAN single point with independent-particle optics (12 atoms, 252 k-points, 126-point k-mesh for the optics, 189 bands, k·p interpolation between the k-points): 4.3 min on 4 vCPUs (Intel Xeon)."]}}